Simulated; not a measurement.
{"formula": "Pt3Ag5", "space_group": "C2/m", "property": "electric field gradients and quadrupole couplings", "method": {"name": "r²SCAN", "program": "dft", "known_error": "These runs use's own PAW data, which differ from the ground state's."}, "notes": ["The gradients are for atoms at rest. Vzz is the tensor's principal value of largest size. A site's number counts its element's sites in the structure's order.", "Spin–orbit coupling is left out, which can move the gradients at and beside Pt. In our tests it moved some heavy elements' by next to nothing, and Bi's in Bi₂Se₃ by over half."], "caution": "Some of these results are doubtful; see the notes after them.", "structure": {"cell": {"a": 9.39, "b": 2.819, "c": 10.033, "beta": 99.69}, "sites": [["Pt", "2a", 0, 0, 0], ["Pt", "4i", 0.2592, 0, 0.8824], ["Ag", "2c", 0, 0, 0.5], ["Ag", "4i", 0.2454, 0, 0.3697], ["Ag", "4i", 0.4916, 0, 0.2456]], "relaxed_in": "r²SCAN", "starting_structure": "a calculated one from the Alexandria database"}, "values": {"sites": {"Pt1": {"Vzz_1e21_V_per_m2": -3.41, "asymmetry": 0.11, "Vzz_axis": "at 69° to its shortest bond (to Pt)"}, "Pt2": {"Vzz_1e21_V_per_m2": -2.91, "asymmetry": 0.44, "Vzz_axis": "at 89° to its shortest bond (to Pt)"}, "Ag1": {"Vzz_1e21_V_per_m2": -0.67, "asymmetry": 0.08}, "Ag2": {"Vzz_1e21_V_per_m2": -2.78, "asymmetry": 0.98}, "Ag3": {"Vzz_1e21_V_per_m2": -1.76, "asymmetry": 0.43}}}, "ground_state": {"method": "r²SCAN", "program": "dft", "energy_above_hull_meV_per_atom": 43, "magnetic_order": "none"}, "notes_on_the_results": {"notes": ["At Pt1, a coarser mesh of k-points changes the gradient by 10%.", "At Pt2, a coarser mesh of k-points changes the gradient by 6%.", "By Löwdin's projections in the DFT code, Pt1's d orbitals hold 9.07 electrons, and dxy + dx²−y² − (dxz + dyz)/2 − dz² is −0.19, with z along the axis of Vzz; Pt2's d orbitals hold 9.10 electrons, and dxy + dx²−y² − (dxz + dyz)/2 − dz² is −0.09, with z along the axis of Vzz. These counts move charge from anions to cations, so they compare only between sites with like neighbours, and to about 0.03 electron. A positive imbalance makes Vzz more positive, but uneven p orbitals, which aren't counted, often outweigh it.", "The gradient at Pt1 and Pt2 is what is left of large parts that cancel.", "At Ag1, Ag2 and Ag3, a coarser mesh of k-points may change the gradient by up to a quarter, or by 0.04 × 10²¹ V/m² where it is small.", "We haven't compared a gradient at Pt1 and Pt2 with measurement, so the known error doesn't cover it.", "Where the asymmetry is near 1, Vzz's sign and axis say little.", "The remaining notes are on the crystal's structure and ground state.", "Another structure of this formula, one from Alexandria in space group R-3m, lies 27 meV per atom below the crystal."]}, "run_times": {"this_property": ["r²SCAN single point with electric field gradients (8 atoms, 3,240 k-points): 57 s on 16 vCPUs (Intel Xeon).", "r²SCAN single point with electric field gradients on a coarser k-mesh as a check (8 atoms, 1,500 k-points): 50 s on 4 vCPUs (Intel Xeon).", "r²SCAN single point (8 atoms, 768 k-points): 26 s on 16 vCPUs (Intel Xeon).", "Together these used 25 vCPU-minutes."]}}